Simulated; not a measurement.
{"formula": "ScNi3Al2", "space_group": "P6/mmm", "property": "Bader charges", "method": {"name": "r²SCAN, with Bader's analysis of the density", "program": "our DFT code", "known_error": "In our tests on over 100 crystals, our DFT code's and VASP's mean charges of an element differed by 0.01 e in the median, and by about 0.3 e at most, in perchlorates, where our DFT code's match a calculation with all the electrons."}, "notes": ["A Bader charge is not an oxidation state: in a salt it's usually smaller, and in an alloy it also counts how the atoms share the space.", "Our own script averages the atoms' charges, and gives any maximum of the density on a bond between two like atoms of a non-metal or metalloid to those atoms.", "Electrons between the atoms, as in an electride, count as an atom's unless the density has a maximum there."], "structure": {"cell": {"a": 5.03, "c": 3.781}, "sites": [["Sc", "1a", 0, 0, 0], ["Ni", "3g", 0.5, 0, 0.5], ["Al", "2c", "1/3", "2/3", 0]], "relaxed_in": "r²SCAN", "starting_structure": "a calculated one from the Alexandria database"}, "values": {"mean_charges_e": {"Sc": 1.61, "Ni": -1.63, "Al": 1.63}, "mean_basin_volumes_Å3": {"Sc": 11.7, "Ni": 19.0, "Al": 7.1}}, "ground_state": {"method": "r²SCAN", "program": "our DFT code", "energy_above_hull_meV_per_atom": 76, "magnetic_order": "none"}, "run_times": {"this_property": ["Our DFT code, r²SCAN single point with Bader charges (6 atoms, 1,300 k-points): 17 s on 4 vCPUs (AMD EPYC)."]}}